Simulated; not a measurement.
{"kind": "the pinning of a ferroelectric domain wall by a point defect", "material": "HfO₂", "phase": "the polar orthorhombic phase (Pca2₁), with its long axis a, its polar and spacer layers of oxygen stacked along b, and its polar axis c. Its non-polar parent is taken as the cubic fluorite", "condition": "on its own relaxed lattice", "wall": "180° wall on (010), with the tetragonal pattern kept and the polar layers in register", "domains": "B is A under the operation (−a,b,−c) about a cation's site of the cubic fluorite. The tetragonal pattern is the oxygen columns' alternating shift along a.", "route": "As the wall moves, each oxygen stays within its own tetrahedron of cations.", "defect": "Sr in place of Hf, with a charge of −2", "site": "at (0, 0, 0) of the non-polar parent's cell", "method": "Plane-wave PAW DFT at 0 K, with no applied field and no zero-point energy, in our DFT code, whose builds are named with the runs below. The main method is r²SCAN+rVV10, on whose forces the structures were relaxed. The periodic cell has 216 sites and two walls, and is 45 Å long. Its vectors are held at the clean cell's, midway through a step. The defect repeats every 7.3 Å along the wall, one to 53 Å², and every energy is for that area. A uniform background balances its charge, with no correction. Its images make a charged sheet, whose field can attract a wall that is more polarisable than a domain. One wall was put at 4 places, 5.0 Å apart. At each, the defect began on its own site, wherever the switching had carried that, and its diffusion wasn't searched. Deep in a domain the defect lies 13.8 Å or more from either wall. Each time DFT relaxed it, the learned potential PET-MAD then relaxed 11 shaken copies, and DFT tried the lowest other forms that it found, and those from the wall's other places, if any. PET-MAD also relaxed up to 10 starts each time with one nearby oxygen moved by about 1 Å. DFT tried up to three low forms from those, and any like forms from the other places, short of a hop, which lowered none of the structures. A wall's stated distance leaves out any slide or lean of under a fifth of a step. At its lowest place, the host's moves and any empty site count from a clean cell whose wall lies only about there, which can shift them by 0.1 Å or more. A climbing elastic band joins each place to the next. It began on the clean wall's path, and on another too where PET-MAD found a lower one from other orders of the moving rows. The values in r²SCAN, PBEsol, LDA and HSE06 are single points on the main method's structures, stretched to each one's own lattice, which tend to agree better than separate relaxations would. At this wall the LDA can favour the form halfway through a step, where it usually has no point. So its barriers, which count from a band's ends, can lie far under its highest climbs, as they did by 21 to 69% in three alloys that are rich in Zr. Our DFT code's energies are on a shifted 2×2×1 k-mesh, at a cutoff of 540 eV (510 in HSE06). Its search for lower electronic states was on for each of those points, which were closed shells, without spin.", "numerical_checks": "For 55 cases in AlN, GaN and ZnO, a cell of 1.5 or 2 times the area, with longer columns, changed 54 bindings by 0.012 eV on average (7% of their mean size, and 0.15 eV at most, though some under 0.04 eV rose by half or more), and one by 0.22 eV, or 46% (GaN's N vacancy with a charge of +3, which took another form in the wider cell). But the barrier through the defect, less the clean wall's, fell in 46 of the 47 that have one, on average by about 100% of its mean size, and in nine enough to change its sign. For three defects in PbTiO₃, at 2.25 times the area, those two changes were 27% and 87%. For six at HfO₂'s Pbca wall, at twice the area, they were 7% and 104%, and for a charged vacancy the second changed sign. At another of HfO₂'s (010) walls three bindings fell by 8 to 38%, most for a charged vacancy that had held the wall partway through a step. So barriers, and such bindings, hold only for the cell that is named. Other walls of fluorites, and the niobates, hadn't been compared so. In 16 cases VASP's bindings on the same structures differed by 4% on average. Three times as many shaken copies changed none of 15 defects in AlN, HfO₂ and PbTiO₃ by over 1 meV, but shakes can miss a lower form altogether. Only fluorites can have had such starts, and the method says if they did. ", "series": ["The 180° wall on (010), with the tetragonal pattern kept and the polar layers in register, moving so that each oxygen stays within its own tetrahedron of cations, in HfO₂, on its own relaxed lattice, with a defect at (0, 0, 0) of the non-polar parent's cell, in a supercell of 216 sites, changing the defect", "The 180° wall on (010), with the tetragonal pattern kept and the polar layers in register, moving so that each oxygen stays within its own tetrahedron of cations, with Sr in place of a cation, with a charge of −2, at (0, 0, 0) of the non-polar parent's cell, in a supercell of 216 sites, changing the crystal"], "lab_check": "No measured wall energy, barrier or binding energy was found for HfO₂ or ZrO₂, so these values are unchecked. Of the first twelve 180° walls calculated in Hf₀.₅Zr₀.₅O₂, the main method's lowest is the one that is locally Pbca, which is the one that has been imaged (PMC8814215). That is a weak test, since earlier calculations agree. A preprint's line scans find more La at two of HfO₂'s walls than in the domains (arXiv:2603.15041), and our mark, set beforehand, was that La paired with a vacancy binds by over 0.05 eV at more than half of the walls. It does so at four of the six that were calculated, one of them by only 0.07 eV, and the other two give no binding, since the vacancy hops. That too is weak, as it tests only a sign, and our rule for telling a hop was settled after those runs.", "doubts": ["Some of these results are doubtful; see the notes after them."], "frame": "The wall lies in the xy plane, with the domain A above it and B below, and a step moves it upwards, so that B grows. From the non-polar parent, A's cations are shifted against its anions towards +x, and B's towards −x, and at a 90° wall both towards +z as well. A row is a line of atoms along x.", "meanings": "The binding energy is how far the lowest of the wall's places lies below the defect deep in the domain that it prefers. It's about zero or negative for a defect that repels the wall. The highest climb is the largest rise from any place to a later one as the wall passes, where steps beyond those calculated are taken to have the clean barrier.", "binding_energy_eV": {"r²SCAN+rVV10": 0.201, "r²SCAN": 0.176, "PBEsol": 0.206, "LDA": 0.262, "HSE06": 0.183}, "energy_deep_in_B_less_that_deep_in_A_eV": {"r²SCAN+rVV10": 0.0, "r²SCAN": 0.002, "PBEsol": 0.0, "LDA": -0.003, "HSE06": 0.003}, "clean_wall's_barrier_eV": {"r²SCAN+rVV10": 0.264, "r²SCAN": 0.282, "PBEsol": 0.234, "LDA": 0.191, "HSE06": 0.254}, "highest_climb_to_pass_the_defect_upwards_and_downwards_eV": {"r²SCAN+rVV10": [0.465, 0.483], "r²SCAN": [0.46, 0.458], "PBEsol": [0.44, 0.44], "LDA": [0.453, 0.455], "HSE06": [0.44, 0.437]}, "agreement": "The methods agree on the sign of the defect's binding energy to the wall, and span 33% of the largest value. The methods agree on the sign of the highest climb to pass the defect, in the harder direction, less the clean wall's barrier, and span 33% of the largest value.", "as_the_wall_passes": {"states": ["defect deep in A", "wall 8.8 Å below the defect", "top of band 1", "wall 1.2 Å below the defect", "top of band 2", "wall 1.3 Å above the defect", "top of band 3", "wall 6.2 Å above the defect", "defect deep in B"], "energies_eV": {"r²SCAN+rVV10": [0.0, 0.01, 0.281, -0.062, 0.074, -0.021, 0.165, -0.202, 0.0], "r²SCAN": [0.0, 0.006, 0.258, -0.026, 0.067, -0.008, 0.166, -0.176, 0.002], "PBEsol": [0.0, 0.003, 0.217, -0.096, 0.06, -0.008, 0.151, -0.206, 0.0], "LDA": [0.0, 0.002, 0.171, -0.212, 0.024, -0.03, 0.125, -0.264, -0.003], "HSE06": [0.0, 0.0, 0.193, -0.076, 0.046, 0.012, 0.156, -0.183, 0.003]}}, "in_r²SCAN+rVV10": {"clean_wall_energy_mJ_per_m2": 420, "single_domain": {"lattice_Å": {"a": 5.231, "b": 5.018, "c": 5.043}, "change_of_polarisation_as_the_wall_passes_by_Berry_phases_µC_per_cm2": 108.0}, "deep_in_A": {"Sr in place of Hf": {"distances_to_the_nearest_counter_ions_Å": [2.26, 2.32, 2.39, 2.42, 2.44, 2.46, 2.47, 3.11], "Bader_charge": 1.58}, "furthest_move_of_a_host_atom": "O, by 0.36 Å"}, "deep_in_B": {"Sr in place of Hf": {"distances_to_the_nearest_counter_ions_Å": [2.26, 2.32, 2.39, 2.42, 2.44, 2.46, 2.47, 3.11], "Bader_charge": 1.58}, "furthest_move_of_a_host_atom": "O, by 0.36 Å"}, "at_the_lowest_of_the_wall's_places": {"Sr in place of Hf": {"distances_to_the_nearest_counter_ions_Å": [2.26, 2.36, 2.42, 2.42, 2.45, 2.46, 2.47, 3.0], "Bader_charge": 1.59}, "furthest_move_of_a_host_atom": "O, by 0.35 Å"}}, "from_the_last_filled_level_to_the_first_empty_one_on_the_k-mesh_deep_in_A_deep_in_B_and_at_the_lowest_place_eV": {"about": "The charged sheet bends the bands across this cell, which can narrow these by 1 eV or more, and in a squat cell its images can widen them. So they're neither the crystal's gap nor a lone defect's level.", "r²SCAN+rVV10": [4.14, 4.14, 4.18], "HSE06": [5.14, 5.15, 5.21], "with_the_walls_and_no_defect": {"r²SCAN+rVV10": 4.94, "HSE06": 6.09}}, "structure_in_r²SCAN+rVV10": {"about": "The atoms within 3.9 Å of the defect at the lowest of the wall's places, in Å from it.", "atoms": ["Sr 0.000 0.000 0.000", "O -0.853 0.764 -1.947", "O 1.351 1.425 1.313", "O -0.866 -2.022 -1.001", "O 2.124 -0.694 -0.925", "O -1.351 1.574 1.309", "O -1.402 -1.270 1.569", "O 1.308 -1.448 1.521", "O 1.699 1.887 -1.599", "O -0.620 3.225 -0.844", "O -3.244 -0.647 -0.942", "Hf 2.488 0.166 2.429", "Hf 2.514 -2.411 0.091", "Hf -2.575 -2.389 0.092", "Hf -2.576 0.209 2.409", "Hf -0.010 2.578 2.476", "Hf -0.069 -2.706 2.372", "Hf 2.479 0.221 -2.621", "Hf -0.086 2.474 -2.646", "Hf -2.635 0.241 -2.649", "Hf 2.468 2.842 0.092", "Hf -2.529 2.820 0.091", "Hf -0.084 -2.738 -2.625"]}, "notes_on_the_results": {"doubts": ["At 1 of its places the flat wall was no minimum, and all or part of it moved with no barrier."]}, "run_times": ["r²SCAN+rVV10 relaxation of the unit cell in our DFT code, with starts or steps proposed by the learned potential PET-MAD, and its Berry phases (12 atoms): 73 s on 8 vCPUs (AMD EPYC).", "r²SCAN+rVV10 relaxations and elastic bands of a clean wall in our DFT code, with starts or steps proposed by the learned potential PET-MAD (108 atoms): 2,751 s on 8 vCPUs (AMD EPYC).", "r²SCAN+rVV10 single points in our DFT code, with a search for lower electronic states (108 atoms): 905 s on 8 vCPUs (AMD EPYC).", "r²SCAN+rVV10 relaxations and elastic bands of the clean wall in the defect's cell, in our DFT code, with starts or steps proposed by the learned potential PET-MAD (216 atoms): 2,625 s on 32 vCPUs (AMD EPYC).", "r²SCAN+rVV10 relaxations of the defect with the wall at one place, in our DFT code, with starts or steps proposed by the learned potential PET-MAD, 6 runs (216 atoms): 504 to 883 s each on 16 vCPUs (AMD EPYC, Intel Xeon).", "r²SCAN+rVV10 relaxations in our DFT code, where the defect's forms at the wall's places differed, from each other's (216 atoms): 5,694 s on 16 vCPUs (Intel Xeon).", "a search by the learned potential PET-MAD for forms of the defect with one anion moved far, and r²SCAN+rVV10 relaxations in our DFT code of any low ones, 6 runs: 114 to 256 s each on 16 vCPUs (AMD EPYC, Intel Xeon).", "r²SCAN+rVV10 elastic bands of one step of the wall, in our DFT code, with starts or steps proposed by the learned potential PET-MAD, 3 runs (216 atoms): 2,288 to 8,902 s each on 16 vCPUs (AMD EPYC, Intel Xeon).", "r²SCAN+rVV10 single points in our DFT code, with a search for lower electronic states, 2 runs (216 atoms): 1,195 to 5,558 s each on 16 vCPUs (AMD EPYC, Intel Xeon).", "r²SCAN relaxation of the unit cell in our DFT code, with starts or steps proposed by the learned potential PET-MAD, and its Berry phases (12 atoms): 61 s on 8 vCPUs (AMD EPYC).", "r²SCAN single points in our DFT code, with a search for lower electronic states, 2 runs (216 atoms): 1,281 to 2,852 s each on 16 vCPUs (AMD EPYC).", "PBEsol relaxation of the unit cell in our DFT code, with starts or steps proposed by the learned potential PET-MAD, and its Berry phases (12 atoms): 63 s on 8 vCPUs (AMD EPYC).", "PBEsol single points in our DFT code, with a search for lower electronic states, 2 runs (216 atoms): 302 to 1,361 s each on 16 vCPUs (AMD EPYC, Intel Xeon).", "LDA relaxation of the unit cell in our DFT code, with starts or steps proposed by the learned potential PET-MAD, and its Berry phases (12 atoms): 55 s on 8 vCPUs (AMD EPYC).", "LDA single points in our DFT code, with a search for lower electronic states, 2 runs (216 atoms): 310 to 973 s each on 16 vCPUs (AMD EPYC).", "HSE06 relaxation of the unit cell in our DFT code, with starts or steps proposed by the learned potential PET-MAD (12 atoms): 63 s on 8 vCPUs (AMD EPYC).", "HSE06 single points in our DFT code, with a search for lower electronic states (216 atoms): 168 s on one H200.", "HSE06 single points in our DFT code, with a search for lower electronic states (216 atoms): 14,668 s on 32 vCPUs (Intel Xeon)."]}